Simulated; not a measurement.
{"formula": "C16H22Fe3N2O20P4", "space_group": "P-1", "property": "one free layer's structure and bands, and the energy to peel it off the crystal", "method": {"name": "r²SCAN+rVV10, with HSE06 for the gap that is marked so", "program": "dft", "known_error": "Layers with moments or a Hubbard U are all but untested against measurement, and in our tests of r²SCAN+rVV10 on others its exfoliation energies lay within the wide scatter of measurements for three crystals and 35% under the one measurement for a fourth, the gaps of 11 monolayers were on average a fifth narrower than tunnelling spectra give on a substrate (which itself narrows them), and the ionisation energies of three dichalcogenides were within 0.15 eV of the usual values on a substrate, so that with the narrow gaps their affinities came out 0.4 to 0.6 eV too large, while wide-gap BN's ionisation energy was 1.5 eV too small. Those tests were all without HSE06."}, "notes": ["The layers touch through hydrogen atoms and may be held by hydrogen bonds, which hold none of the crystals in our tests.", "The layer's values leave out spin–orbit coupling.", "The free layer keeps the order of spins that it has within the crystal, and no other was tried.", "The shortest contact between the crystal's layers is H–O.", "The layer was relaxed with about 14 Å of vacuum between its images, keeping its symmetry, and wasn't tested for distortions or unstable vibrations. Its cell is converged to about 0.3% by its stress, with any steps made between relaxations in fixed cells.", "The space group and the ground state are the bulk crystal's, as are the sizes of the errors in the later notes, though their warnings about the method hold for the layer too.", "The remaining notes are on the crystal's structure and ground state.", "Without a U, r²SCAN+rVV10 can turn an insulating salt or complex with moments into a metal.", "r²SCAN+rVV10 can give a metal moments that are too large, or that the real one lacks, and can choose the wrong order."], "caution": "Some of these results are doubtful; see the notes after them.", "structure": {"free_layer": {"layer_group_in_its_standard_setting": "p-1", "cell": {"a": 9.995, "b": 10.331, "gamma": 116.99}, "columns": ["element", "x", "y", "height_Å", "moment_within_its_sphere_μB"], "atoms": [["N", 0.9836, 0.4273, -1.534, 0.0], ["N", 0.0164, 0.5727, 1.534, 0.0], ["H", 0.3568, 0.146, -4.312, 0.0], ["H", 0.174, 0.8361, -3.755, 0.0], ["H", 0.3421, 0.6969, -3.235, 0.0], ["H", 0.3027, 0.4446, -2.693, 0.0], ["H", 0.0471, 0.8194, -2.458, 0.0], ["H", 0.8531, 0.9198, -2.208, 0.0], ["H", 0.4941, 0.965, -1.762, 0.0], ["H", 0.0627, 0.2737, -1.583, 0.0], ["H", 0.9093, 0.5844, -1.496, 0.0], ["H", 0.7563, 0.7832, -1.343, 0.0], ["H", 0.8854, 0.3537, -1.075, 0.0], ["H", 0.1146, 0.6463, 1.075, 0.0], ["H", 0.2437, 0.2168, 1.343, 0.0], ["H", 0.0907, 0.4156, 1.496, 0.0], ["H", 0.9373, 0.7263, 1.583, 0.0], ["H", 0.5059, 0.035, 1.762, 0.0], ["H", 0.1469, 0.0802, 2.208, 0.0], ["H", 0.9529, 0.1806, 2.458, 0.0], ["H", 0.6973, 0.5554, 2.693, 0.0], ["H", 0.6579, 0.3031, 3.235, 0.0], ["H", 0.826, 0.1639, 3.755, 0.0], ["H", 0.6432, 0.854, 4.312, 0.0], ["Fe", 0.5339, 0.2555, -0.2, -3.33], ["Fe", 0.0, 0.0, 0.0, 3.47], ["Fe", 0.4661, 0.7445, 0.2, -3.33], ["C", 0.2405, 0.6197, -2.748, 0.01], ["C", 0.1506, 0.8132, -2.689, 0.0], ["C", 0.219, 0.4803, -2.454, 0.0], ["C", 0.131, 0.6632, -2.403, 0.0], ["C", 0.2827, 0.9356, -1.942, 0.0], ["C", 0.088, 0.384, -1.84, 0.0], ["C", 0.0014, 0.5623, -1.79, 0.0], ["C", 0.5684, 0.5405, -0.45, 0.01], ["C", 0.4316, 0.4595, 0.45, 0.01], ["C", 0.9986, 0.4377, 1.79, 0.0], ["C", 0.912, 0.616, 1.84, 0.0], ["C", 0.7173, 0.0644, 1.942, 0.0], ["C", 0.869, 0.3368, 2.403, 0.0], ["C", 0.781, 0.5197, 2.454, 0.0], ["C", 0.8494, 0.1868, 2.689, 0.0], ["C", 0.7595, 0.3803, 2.748, 0.01], ["P", 0.2755, 0.1085, -2.301, 0.0], ["P", 0.2665, 0.9095, -0.109, 0.0], ["P", 0.7335, 0.0905, 0.109, 0.0], ["P", 0.7245, 0.8914, 2.301, 0.0], ["O", 0.2595, 0.1109, -3.898, 0.0], ["O", 0.4187, 0.9441, -2.468, 0.0], ["O", 0.4242, 0.2346, -1.936, -0.04], ["O", 0.1353, 0.1035, -1.713, 0.02], ["O", 0.8605, 0.8545, -1.559, 0.02], ["O", 0.586, 0.6634, -0.88, -0.03], ["O", 0.6508, 0.482, -0.694, -0.03], ["O", 0.6112, 0.9533, -0.519, -0.03], ["O", 0.8922, 0.1212, -0.262, 0.04], ["O", 0.7134, 0.2264, -0.236, -0.05], ["O", 0.2866, 0.7736, 0.236, -0.05], ["O", 0.1078, 0.8788, 0.262, 0.04], ["O", 0.3888, 0.0467, 0.519, -0.03], ["O", 0.3492, 0.518, 0.694, -0.03], ["O", 0.414, 0.3366, 0.88, -0.03], ["O", 0.1395, 0.1455, 1.559, 0.02], ["O", 0.8647, 0.8965, 1.713, 0.02], ["O", 0.5758, 0.7654, 1.936, -0.04], ["O", 0.5813, 0.0559, 2.468, 0.0], ["O", 0.7405, 0.8891, 3.898, 0.0]], "relaxed_in": "r²SCAN+rVV10"}, "bulk_crystal": {"cell": {"a": 8.831, "b": 8.831, "c": 9.977, "alpha": 102.29, "beta": 109.21, "gamma": 108.56}, "sites": [["N", "2i", 0.4518, 0.6782, 0.9998], ["H", "2i", 0.0101, 0.6579, 0.0719], ["H", "2i", 0.0444, 0.5265, 0.6305], ["H", "2i", 0.1006, 0.8555, 0.5138], ["H", "2i", 0.0878, 0.7879, 0.8632], ["H", "2i", 0.1161, 0.3011, 0.2271], ["H", "2i", 0.1257, 0.5942, 0.2148], ["H", "2i", 0.3035, 0.5114, 0.0728], ["H", "2i", 0.3332, 0.7496, 0.6743], ["H", "2i", 0.4031, 0.1574, 0.0775], ["H", "2i", 0.439, 0.2787, 0.8981], ["H", "2i", 0.485, 0.8762, 0.3905], ["Fe", "1a", 0, 0, 0], ["Fe", "2i", 0.2616, 0.2513, 0.5362], ["C", "2i", 0.0212, 0.6381, 0.1784], ["C", "2i", 0.0845, 0.8111, 0.3029], ["C", "2i", 0.1493, 0.4962, 0.8449], ["C", "2i", 0.162, 0.5681, 0.7343], ["C", "2i", 0.2994, 0.556, 0.979], ["C", "2i", 0.3217, 0.6934, 0.7592], ["C", "2i", 0.4272, 0.4874, 0.4253], ["C", "2i", 0.4676, 0.7475, 0.8948], ["P", "2i", 0.0834, 0.101, 0.7349], ["P", "2i", 0.2833, 0.9654, 0.3014], ["O", "2i", 0.0036, 0.0809, 0.3802], ["O", "2i", 0.0197, 0.2406, 0.1231], ["O", "2i", 0.1319, 0.7869, 0.4451], ["O", "2i", 0.1451, 0.112, 0.8989], ["O", "2i", 0.2298, 0.0152, 0.1645], ["O", "2i", 0.2421, 0.216, 0.716], ["O", "2i", 0.2699, 0.3974, 0.4029], ["O", "2i", 0.3795, 0.1131, 0.4541], ["O", "2i", 0.4047, 0.8713, 0.2896], ["O", "2i", 0.4711, 0.5547, 0.3385]], "relaxed_in": "r²SCAN+rVV10", "starting_structure": "a measured one from the Crystallography Open Database"}}, "values": {"exfoliation_energy_meV_per_Å2": 23.2, "exfoliation_energy_meV_per_atom": 32, "layer_band_gap_eV": 0.09, "layer_gap_is_direct": true, "layer_least_direct_gap_within_one_spin_eV": 0.2, "layer_valence_top_at": "Γ", "layer_conduction_bottom_at": "Γ", "layer_band_gap_hse06_eV": 1.52, "layer_ionisation_energy_eV": 3.02, "layer_electron_affinity_eV": 2.93, "layer_magnetic_order": "ferrimagnetic", "layer_net_moment_μB_per_formula_unit": 3.8, "layer_thickness_between_outermost_nuclei_Å": 8.62, "layer_strain_when_freed_percent": {"least": -0.2, "greatest": 1.1}, "layer_spacing_in_the_crystal_Å": 7.15, "shortest_contact_between_layers_Å": 1.58}, "ground_state": {"method": "r²SCAN+rVV10", "program": "dft", "energy_above_hull_meV_per_atom": 190, "magnetic_order": "ferrimagnetic", "kind_of_order_is_decided_in_this_method": false}, "notes_on_the_results": {"notes": ["The edges of the layer's gap belong to opposite spins.", "Where the edges lie is less sure than the gap, since other valleys may come close.", "In HSE06, by the DFT code, at the same positions and without spin–orbit coupling, the layer's gap is 1.52 eV. The crystal's gap in HSE06 is 1.30 eV.", "r²SCAN can give a metal moments that the real one lacks, so the layer's may be false, and so may the gap that it has with them.", "The remaining notes are on the crystal's structure and ground state.", "The magnetic order is undecided, since the lowest states are too close to rank with confidence.", "The ground state's Fermi level lies less than 0.1 eV above a gap of about 0.4 eV, with 1 electron between them for every 67 atoms."]}, "run_times": {"this_property": ["r²SCAN+rVV10 single point, 19 runs (67 atoms, spin-polarised): from 3.3 min (36 k-points, cell with vacuum) to 8.5 min (360 k-points) on 16 vCPUs (AMD EPYC), summing to 2.1 h.", "r²SCAN+rVV10 relaxation in a fixed cell, 9 runs (67 atoms, spin-polarised): from 4.6 min (36 k-points, cell with vacuum, 10 steps) to 10 min (360 k-points, 11 steps) on 16 vCPUs (AMD EPYC), summing to 64 min.", "r²SCAN+rVV10 single point with band energies, 2 runs (67 atoms, 36 k-points, spin-polarised, cell with vacuum): 3.9 min (bands at 16 k-points) and 7.0 min (bands at 107 k-points) on 16 vCPUs (AMD EPYC).", "HSE06 single point with band energies, 2 runs (67 atoms, spin-polarised): 1.9 min (4 k-points, bands at 1 k-point, cell with vacuum) and 1.9 min (18 k-points, bands at 3 k-points) on 32 vCPUs.", "Together these used 55 vCPU-hours."]}}